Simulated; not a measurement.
{"formula": "LiBiF6", "space_group": "R-3", "property": "band gap", "method": {"name": "HSE06, without phonons or spin–orbit coupling, but for the values that name the coupling", "program": "dft", "known_error": "In our tests on ten ionic halides to which it gave 4 to 6 eV, HSE06 was 1.1 to 2.6 eV narrower than the measured band gap."}, "notes": ["HSE06's band edges were sought on its k-mesh, at points where the ground state's bands lie at or near their edges, and where its own levels pointed to a narrower gap. So a place that symmetry doesn't fix is usually taken from those bands, and is only rough.", "The change that spin–orbit coupling makes to the gap is from HSE06 made self-consistent with it.", "Coordinates of k are in the reciprocal axes of the conventional cell."], "values": {"band_gap_eV": 5.17, "gap_type": "indirect", "valence_top_at": "near k = (0.25, −0.09, 0.29)", "conduction_bottom_at": "Γ", "least_direct_gap_eV": 5.22, "least_direct_gap_at": "Γ", "band_gap_with_spin_orbit_eV": 5.2, "least_direct_gap_with_spin_orbit_eV": 5.25}, "structure": {"cell": {"a": 5.113, "c": 14.006}, "sites": [["Li", "3a", 0, 0, 0], ["Bi", "3b", 0, 0, 0.5], ["F", "18f", 0.0001, 0.3627, 0.7505]], "relaxed_in": "r²SCAN", "starting_structure": "a calculated one from the Materials Project"}, "ground_state": {"method": "r²SCAN", "program": "dft", "energy_above_hull_meV_per_atom": 0, "band_gap_eV": 3.73, "band_gap_with_spin_orbit_eV": 3.77, "magnetic_order": "none"}, "run_times": {"this_property": ["HSE06 single point with band energies, 2 runs (8 atoms, bands at 1 k-point): 8 s (4×4×4 k-mesh) and 8 s (50 k-points) on 16 vCPUs (AMD EPYC).", "HSE06+SOC single point with band energies (8 atoms, 50 k-points, bands at 1 k-point): 28 s on 16 vCPUs (AMD EPYC).", "Together these used 12 vCPU-minutes."]}}